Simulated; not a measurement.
{"material": "ZrO2 with Y on 12.5% of the cation sites and Mo on 6.25% of the cation sites, stress-free", "series": ["Fluorite oxides with 4 Y on cation sites and 2 Mo on cation sites, in a cell of 32 formula units, stress-free: the host changes", "ZrO2 with 4 X on cation sites and 2 Mo on cation sites, in a cell of 32 formula units, stress-free: the element X changes", "ZrO2 with 2n Y on cation sites and n Mo on cation sites, in a cell of 32 formula units, stress-free: the number n changes"], "method": "Plane-wave PAW DFT in our DFT code, with static nuclei, in a neutral periodic cell of 32 formula units, Zr26Y4Mo2O64. Structures were searched with the learned potential PET-MAD, which also proposed the steps, and relaxed on r²SCAN+rVV10's forces at the k-point (¼, ¼, ¼). Values in r²SCAN, PBEsol and LDA are each relaxed again in that functional, on its own lattice, and HSE06's are single points on the r²SCAN+rVV10 structures. Energies, gaps and charges are taken on four k-points that include Γ, after a search for lower electronic states, which also tries spin in the main method, and in the others if the gap is narrow. A gap is between the last filled and the first empty level there, a defect's included. The smooth cutoff is centred at 570 eV, or 510 eV in HSE06. The cell's edges are free and its angles held. The polar phase's long axis is a, its polar and spacer layers alternate along b, and its polar axis is c. Space groups are those of the pure oxides. The starting state was tested for a plateau by relaxing its atoms further, towards 0.001 eV/Å, and then its cell if they moved, and any fall of over 0.5 meV per formula unit was kept. The reversed states and any minimum on a route weren't tested so. The cations are in one fixed quasi-random arrangement. Coordinations are Hoppe's effective ones, with their weighted bond lengths. The dopants' and vacancies' sites aren't searched again in the reversed state, so it can differ in energy. Uniform reversal is a climbing elastic band on which the rows of anions along c are held in step, as is the ions' net shift along a and b. The atoms are otherwise free. A barrier is its top over the starting state. That top wasn't tested for a second unstable direction, so a lower way may lie beside it. The polarisation is half the charge that a reversal moves along c, by Berry phases. Those phases, and the images' and the reversed state's energies, are at (¼, ¼, ¼). The steepest slope is the field along c at which the band's own path would run downhill throughout. Nothing is relaxed in a field, so it only estimates the intrinsic coercive field. Real films switch by nuclei and moving walls, at lower fields. The free path holds no atoms, and its barrier depends on the cell's size. It was searched with PET-MAD, on which its way between the saddles rests. The other methods have only the saddle that is highest in the main one.", "known_errors": ["The checks against measurements give mean differences, for r²SCAN+rVV10 unless another method is named. Our marks were set beforehand. A value's is in brackets, and changes between compositions or stresses have to be within 50% of their size, with 80% going the right way.", "The polarisation by the tetragonal route, against spontaneous ones inferred from Y-doped HfO2 films: 12% off on 3 values (mark 20%). This met our marks.", "That polarisation, against √3 times the remanent one of (111) HfO2 films with Ce, Y or Zr: 2.1 times as large on 5 values (mark 20%); the changes are 46% off; 2 of 2 go the right way. This missed our marks. A remanent value counts only the part of a film that is polar and switches.", "The steepest slope of a uniform reversal's energy against its polarisation, on the route where it's least, against the coercive fields along c of (111) HfO2 films with Ce, Y or Zr: 7.7 times as large on 5 values (mark 50%). This missed our marks. Films switch by nuclei and moving walls.", "Barriers have no measured values. Other dopants weren't checked, nor the effects of vacancies or strain.", "VASP's r²SCAN+rVV10 differs by 4% on 22 barriers (of 74 meV per formula unit on average).", "In undoped crystals, on 24 barriers (of 106 meV per formula unit on average), the differences from the RPA are 5% for r²SCAN+rVV10, 7% for r²SCAN, 5% for PBEsol, 9% for LDA and 12% for HSE06.", "The free path is searched twice, the second time harder, and the lower sound one is kept. ", "Our DFT code warns that the Berry phases' mesh is coarse, but 2×2×4 k-points changed 15 polarisations by 0.3% at most.", "Another quasi-random arrangement of the dopants changed 48 uniform barriers by 11% on average, and 37 meV per formula unit at most."], "doubts": ["Some of these results are doubtful; see the notes after them."], "starting_state": {"r²SCAN+rVV10": {"a_b_c_A": [5.307, 5.093, 5.11], "volume_per_cation_site_A3": 34.54, "by_element": {"Y": {"coordination": 6.7, "bond_A": 2.267, "bader_charge_e": 2.25}, "Zr": {"coordination": 6.6, "bond_A": 2.142, "bader_charge_e": 2.69}, "Mo": {"coordination": 5.0, "bond_A": 1.896, "bader_charge_e": 2.84}, "O": {"coordination": 3.2, "bond_A": 2.124, "bader_charge_e": -1.32}}, "mean_anion_shifts_from_fluorite_A": {"tetragonal_along_a": 0.365, "polar_along_c": 0.264, "antipolar_along_c": 0.261}}, "gap_eV": {"r²SCAN+rVV10": 2.15, "HSE06": 3.12}}, "uniform_reversal": {"by the tetragonal structure": {"motion": "The threefold oxygens go back through their fluorite sites, and the same layers end polar.", "barrier_meV_per_formula_unit": {"r²SCAN+rVV10": 15.4, "r²SCAN": 12.3, "PBEsol": 16.8, "LDA": 18.6, "HSE06": 9.2}, "HSE06_along_the_band": {"about": "The r²SCAN+rVV10 top is image 3, where the start is 0. HSE06 was run on each inner image whose r²SCAN+rVV10 energy over the start is positive and exceeds 80% of HSE06's at that top, and its highest counts as its top. Its own path wasn't relaxed.", "energy_by_image_meV_per_formula_unit": {"2": 6.6, "3": 9.2, "10": 0.2}}, "polarisation_uC_per_cm2": {"r²SCAN+rVV10": 45.1, "r²SCAN": 41.7, "PBEsol": 46.3, "LDA": 51.8}, "steepest_slope_as_a_field_there_and_back_MV_per_cm": {"r²SCAN+rVV10": [9.3, 10.7], "r²SCAN": [7.8, 9.6], "PBEsol": [9.0, 10.2], "LDA": [12.2, 13.0]}, "reversed_state's_energy_meV_per_formula_unit": {"r²SCAN+rVV10": 0.7, "r²SCAN": -2.8, "PBEsol": 0.9, "LDA": 0.6}, "r²SCAN+rVV10": {"tetragonal_minimum": "yes", "note": "A structure on the way lies below both polar states, so they're only metastable against it.", "anions'_mean_travel_against_the_cations_A": 0.498, "effective_charge_of_an_anion_over_that_travel_e": -1.95, "images": {"charge_switched_uC_per_cm2": [0.0, 7.2, 13.6, 18.8, 30.0, 40.4, 49.7, 57.0, 65.1, 72.3, 77.9, 84.5, 90.2], "energy_meV_per_formula_unit": [0.0, 5.4, 13.2, 15.4, 4.2, -19.2, -30.4, -21.9, -5.8, 5.1, 7.7, 3.8, 0.7], "largest_force_left_eV_per_A": 0.05}}, "top": {"r²SCAN+rVV10": {"a_b_c_A": [5.306, 5.119, 5.122], "volume_per_cation_site_A3": 34.78, "by_element": {"Y": {"coordination": 6.7, "bond_A": 2.277, "bader_charge_e": 2.26}, "Zr": {"coordination": 6.3, "bond_A": 2.135, "bader_charge_e": 2.69}, "Mo": {"coordination": 4.4, "bond_A": 1.833, "bader_charge_e": 2.84}, "O": {"coordination": 3.0, "bond_A": 2.107, "bader_charge_e": -1.32}}, "mean_anion_shifts_from_fluorite_A": {"tetragonal_along_a": 0.331, "polar_along_c": 0.154, "antipolar_along_c": 0.134}}, "gap_eV": {"r²SCAN+rVV10": 2.26, "HSE06": 3.25}}}, "with the layers changing roles": {"motion": "The spacer layers turn polar as the polar ones turn into spacers. Halfway is the Pbcn structure, or the tetragonal one where the antipolar shift vanishes.", "barrier_meV_per_formula_unit": {"r²SCAN+rVV10": 17.1, "r²SCAN": 13.8, "PBEsol": 18.2, "LDA": 17.6, "HSE06": 11.9}, "HSE06_along_the_band": {"about": "The r²SCAN+rVV10 top is image 4, where the start is 0. HSE06 was run on each inner image whose r²SCAN+rVV10 energy over the start is positive and exceeds 80% of HSE06's at that top, and its highest counts as its top. Its own path wasn't relaxed.", "energy_by_image_meV_per_formula_unit": {"2": 4.7, "3": 9.7, "4": 11.9, "5": 9.1, "10": 8.4, "11": 9.9, "12": 6.9}}, "polarisation_uC_per_cm2": {"r²SCAN+rVV10": 46.7, "r²SCAN": 43.7, "PBEsol": 47.5, "LDA": 52.2}, "steepest_slope_as_a_field_there_and_back_MV_per_cm": {"r²SCAN+rVV10": [7.0, 7.4], "r²SCAN": [6.1, 6.2], "PBEsol": [7.1, 6.9], "LDA": [8.6, 10.0]}, "reversed_state's_energy_meV_per_formula_unit": {"r²SCAN+rVV10": 5.2, "r²SCAN": 3.5, "PBEsol": 4.8, "LDA": 5.8}, "antipolar_shift_near_halfway_A": {"r²SCAN+rVV10": 0.01, "r²SCAN": 0.01, "PBEsol": 0.01, "LDA": 0.0}, "r²SCAN+rVV10": {"note": "A structure on the way lies below both polar states, so they're only metastable against it.", "anions'_mean_travel_against_the_cations_A": 0.512, "effective_charge_of_an_anion_over_that_travel_e": -1.97, "images": {"charge_switched_uC_per_cm2": [0.0, 5.1, 10.0, 14.5, 18.5, 27.2, 35.3, 43.7, 55.5, 64.2, 70.5, 76.9, 82.6, 88.1, 93.4], "energy_meV_per_formula_unit": [0.0, 3.0, 9.8, 15.2, 17.0, 11.3, -0.5, -11.7, -9.6, 1.7, 10.6, 14.1, 12.2, 7.7, 5.2], "largest_force_left_eV_per_A": 0.06}}, "top": {"r²SCAN+rVV10": {"a_b_c_A": [5.308, 5.12, 5.114], "volume_per_cation_site_A3": 34.74, "by_element": {"Y": {"coordination": 6.7, "bond_A": 2.275, "bader_charge_e": 2.26}, "Zr": {"coordination": 6.3, "bond_A": 2.134, "bader_charge_e": 2.69}, "Mo": {"coordination": 4.5, "bond_A": 1.847, "bader_charge_e": 2.85}, "O": {"coordination": 3.0, "bond_A": 2.111, "bader_charge_e": -1.32}}, "mean_anion_shifts_from_fluorite_A": {"tetragonal_along_a": 0.334, "polar_along_c": 0.154, "antipolar_along_c": 0.132}}, "gap_eV": {"r²SCAN+rVV10": 2.23, "HSE06": 3.21}}}, "across the cation planes": {"motion": "The threefold oxygens go on through a plane of cations, by the Pbcm structure. That moves charge the opposite way to the other two routes.", "barrier_meV_per_formula_unit": {"r²SCAN+rVV10": 149.9, "r²SCAN": 162.9, "PBEsol": 153.0, "LDA": 148.4, "HSE06": 184.4}, "polarisation_uC_per_cm2": {"r²SCAN+rVV10": 71.0, "r²SCAN": 73.5, "PBEsol": 70.8, "LDA": 69.7}, "steepest_slope_as_a_field_there_and_back_MV_per_cm": {"r²SCAN+rVV10": [15.4, 15.6], "r²SCAN": [16.3, 16.5], "PBEsol": [16.1, 16.6], "LDA": [16.1, 16.6]}, "reversed_state's_energy_meV_per_formula_unit": {"r²SCAN+rVV10": 3.3, "r²SCAN": 3.3, "PBEsol": 3.0, "LDA": 2.5}, "r²SCAN+rVV10": {"anions'_mean_travel_against_the_cations_A": 0.754, "effective_charge_of_an_anion_over_that_travel_e": -2.03, "images": {"charge_switched_uC_per_cm2": [0.0, 8.8, 20.3, 34.8, 52.3, 70.8, 89.6, 106.3, 121.1, 133.0, 142.1], "energy_meV_per_formula_unit": [0.0, 8.0, 36.5, 84.0, 131.4, 149.7, 133.5, 87.7, 39.3, 11.2, 3.3], "largest_force_left_eV_per_A": 0.08}}, "top": {"r²SCAN+rVV10": {"a_b_c_A": [5.329, 5.031, 5.018], "volume_per_cation_site_A3": 33.63, "by_element": {"Y": {"coordination": 6.7, "bond_A": 2.274, "bader_charge_e": 2.24}, "Zr": {"coordination": 6.1, "bond_A": 2.132, "bader_charge_e": 2.67}, "Mo": {"coordination": 5.1, "bond_A": 1.894, "bader_charge_e": 2.82}, "O": {"coordination": 2.9, "bond_A": 2.107, "bader_charge_e": -1.31}}, "mean_anion_shifts_from_fluorite_A": {"tetragonal_along_a": 0.374, "polar_along_c": 0.629, "antipolar_along_c": 0.63}}, "gap_eV": {"r²SCAN+rVV10": 1.53, "HSE06": 2.47}}}}, "easiest_uniform_route": {"r²SCAN+rVV10": "by the tetragonal structure or with the layers changing roles (within 2 meV)", "r²SCAN": "by the tetragonal structure or with the layers changing roles (within 2 meV)", "PBEsol": "by the tetragonal structure or with the layers changing roles (within 2 meV)", "LDA": "with the layers changing roles or by the tetragonal structure (within 2 meV)", "HSE06": "by the tetragonal structure"}, "lowest_free_path_found": {"search": "PET-MAD relaxed 14 paths, towards 3 reversed states. The one that was kept, by its r²SCAN+rVV10 top, began as the route by the tetragonal structure, taken as a moving front. It has 2 high summits in PET-MAD, of which r²SCAN+rVV10 refined 1.", "barrier_meV_per_formula_unit": {"r²SCAN+rVV10": 11.9, "r²SCAN": 8.2, "PBEsol": 12.9, "LDA": 13.0, "HSE06": 4.3}, "note": "Its rows of oxygen are in step at its top, as at a saddle of uniform reversal, though a single atom can lead the motion there. That top is lower than the bands above found.", "PET-MAD": {"deepest_well_on_the_way_under_both_polar_states_meV_per_formula_unit": 24}, "r²SCAN+rVV10": {"barrier_eV_per_cell": 0.38, "rows_of_oxygen_at_the_top": {"under a fifth of the way": 2, "on their way": 6, "over four fifths of the way": 0}}, "top": {"r²SCAN+rVV10": {"a_b_c_A": [5.316, 5.119, 5.119], "volume_per_cation_site_A3": 34.83, "by_element": {"Y": {"coordination": 6.7, "bond_A": 2.273, "bader_charge_e": 2.26}, "Zr": {"coordination": 6.3, "bond_A": 2.134, "bader_charge_e": 2.69}, "Mo": {"coordination": 4.6, "bond_A": 1.849, "bader_charge_e": 2.85}, "O": {"coordination": 3.0, "bond_A": 2.109, "bader_charge_e": -1.32}}, "mean_anion_shifts_from_fluorite_A": {"tetragonal_along_a": 0.342, "polar_along_c": 0.167, "antipolar_along_c": 0.151}}, "gap_eV": {"r²SCAN+rVV10": 2.27, "HSE06": 3.26}}}, "changes": {"from": "ZrO2, stress-free", "the barrier to uniform reversal by the tetragonal structure, in meV per formula unit": {"r²SCAN+rVV10": -26.8, "r²SCAN": -28.5, "PBEsol": -24.7, "LDA": -20.4, "HSE06": -31.9, "methods_agree_on_the_sign": "yes"}, "the barrier to uniform reversal with the layers changing roles, in meV per formula unit": "Not compared, as the two cases' bands pass by different structures halfway.", "the barrier to uniform reversal across the cation planes, in meV per formula unit": {"r²SCAN+rVV10": 20.8, "r²SCAN": 20.5, "PBEsol": 18.2, "LDA": 17.7, "HSE06": 20.6, "methods_agree_on_the_sign": "yes"}, "the barrier on the lowest free path found, in meV per formula unit": {"r²SCAN+rVV10": -30.3, "r²SCAN": -32.6, "PBEsol": -28.7, "LDA": -25.3, "HSE06": -36.6, "methods_agree_on_the_sign": "yes"}, "the polarisation that reverses by the tetragonal structure, in μC/cm²": {"r²SCAN+rVV10": -8.6, "r²SCAN": -10.0, "PBEsol": -8.2, "LDA": -4.6, "methods_agree_on_the_sign": "yes"}, "the polarisation that reverses across the cation planes, in μC/cm²": {"r²SCAN+rVV10": 4.5, "r²SCAN": 5.7, "PBEsol": 4.6, "LDA": 3.6, "methods_agree_on_the_sign": "yes"}}, "r²SCAN+rVV10_structure_at_the_top_by_the_tetragonal_structure": {"cell_A": [[10.612, 0.0, 0.0], [0.0, 10.239, 0.0], [0.0, 0.0, 10.244]], "fractional_positions": {"Y": "0.0110 0.0035 0.0027; 0.5075 0.4967 0.5098; 0.4870 0.7453 0.7535; 0.7489 0.5057 0.2651", "Zr": "0.0012 0.0024 0.5118; 0.9828 0.2464 0.2561; 0.9957 0.2481 0.7556; 0.0093 0.5059 0.0057; 0.9989 0.5124 0.5165; 0.9890 0.7513 0.2649; 0.9924 0.7484 0.7622; 0.2257 0.9991 0.2620; 0.2412 0.0057 0.7568; 0.2577 0.2472 0.9970; 0.2567 0.2319 0.5093; 0.2416 0.5086 0.7494; 0.2680 0.7516 0.0103; 0.2571 0.7394 0.5049; 0.5197 0.0055 0.0033; 0.4977 0.9904 0.5099; 0.4910 0.2461 0.7585; 0.5129 0.5153 0.9994; 0.5006 0.7474 0.2500; 0.7463 0.0035 0.2555; 0.7394 0.0091 0.7504; 0.7678 0.2444 0.0031; 0.7648 0.2539 0.5152; 0.7394 0.5097 0.7602; 0.7636 0.7424 0.0049; 0.7504 0.7512 0.5073", "Mo": "0.2283 0.4994 0.2588; 0.5048 0.2425 0.2594", "O": "0.1522 0.1431 0.1383; 0.0962 0.1344 0.3881; 0.1430 0.1327 0.6327; 0.1203 0.1465 0.8782; 0.0752 0.4022 0.1682; 0.1771 0.3898 0.3935; 0.0911 0.3897 0.6484; 0.1714 0.3978 0.9073; 0.1591 0.6269 0.1511; 0.1036 0.6287 0.3910; 0.1353 0.6396 0.6411; 0.1091 0.6408 0.8964; 0.0911 0.8789 0.1590; 0.1530 0.8837 0.4106; 0.0787 0.8984 0.6647; 0.1737 0.8890 0.9021; 0.4058 0.1504 0.1476; 0.3408 0.0849 0.4000; 0.3921 0.1198 0.6371; 0.3614 0.1085 0.8932; 0.3139 0.3920 0.1581; 0.4174 0.3215 0.3877; 0.3380 0.3595 0.6498; 0.4216 0.3509 0.9195; 0.4057 0.6326 0.1209; 0.3410 0.5918 0.3623; 0.3726 0.6156 0.6230; 0.3578 0.6080 0.8825; 0.3366 0.8699 0.1686; 0.4180 0.8292 0.4190; 0.3300 0.8696 0.6466; 0.4188 0.8559 0.9268; 0.6487 0.1379 0.1286; 0.5878 0.1259 0.3632; 0.6423 0.1385 0.6213; 0.6104 0.1373 0.8759; 0.5649 0.3801 0.1717; 0.6579 0.3740 0.4129; 0.5896 0.3928 0.6825; 0.6751 0.4004 0.9289; 0.6439 0.6335 0.1273; 0.6062 0.6415 0.3812; 0.6450 0.6335 0.6315; 0.6161 0.6353 0.8824; 0.5848 0.9015 0.1647; 0.6603 0.9013 0.4138; 0.5864 0.9036 0.6613; 0.6691 0.9006 0.9153; 0.8926 0.1111 0.1411; 0.8453 0.1270 0.3846; 0.8952 0.1219 0.6335; 0.8597 0.1182 0.8755; 0.8362 0.3493 0.1549; 0.9178 0.3687 0.4080; 0.8424 0.3664 0.6611; 0.9275 0.3532 0.9111; 0.9061 0.6222 0.1347; 0.8608 0.6300 0.3961; 0.8900 0.6197 0.6430; 0.8614 0.6059 0.8895; 0.8311 0.8540 0.1599; 0.9043 0.8753 0.3977; 0.8357 0.8667 0.6504; 0.9088 0.8488 0.9041"}}, "notes_on_the_results": {"doubts": ["In r²SCAN+rVV10 the band by the tetragonal structure passes through a structure 30 meV per formula unit below both polar states. The barrier that is given counts from the start, and the climb out of that structure is larger.", "The free path reaches the same state as the route by the tetragonal structure over a lower top whose rows are also in step, so that band's barrier may be only an upper bound. The rest of the free path needn't be uniform, though.", "In PET-MAD the free path passes through a structure 24 meV per formula unit below both polar states. The barrier that is given counts from the start, and the climb out of that structure is larger.", "On the free path HSE06 has only a point at the r²SCAN+rVV10 top, and is much lower there. Its own top may lie elsewhere on that path and be higher."]}, "run_times": ["tighter r²SCAN+rVV10 relaxations of the phases in our DFT code, 12 runs (96 atoms): 44 to 208 s each on 8 vCPUs (AMD EPYC, Intel Xeon).", "one route's r²SCAN+rVV10 relaxations and elastic bands in our DFT code, with starts and steps from PET-MAD, 3 runs (96 atoms): 900 to 5,158 s each on 8 vCPUs (Intel Xeon).", "a search for paths with PET-MAD, and its r²SCAN+rVV10 saddles in our DFT code, 2 runs (96 atoms): 730 to 1,075 s each on 16 vCPUs (Intel Xeon).", "r²SCAN+rVV10 single points in our DFT code, with a search for lower electronic states and Bader charges (96 atoms): 1,781 s on 8 vCPUs (AMD EPYC).", "the phases, bands and saddle relaxed again in r²SCAN, in our DFT code, with steps from PET-MAD (96 atoms): 1,770 s on 8 vCPUs (AMD EPYC).", "tighter r²SCAN relaxations of the phases in our DFT code (96 atoms): 316 s on 8 vCPUs (Intel Xeon).", "r²SCAN single points in our DFT code, with a search for lower electronic states (96 atoms): 789 s on 8 vCPUs (Intel Xeon).", "the phases, bands and saddle relaxed again in PBEsol, in our DFT code, with steps from PET-MAD (96 atoms): 1,201 s on 8 vCPUs (Intel Xeon).", "tighter PBEsol relaxations of the phases in our DFT code (96 atoms): 207 s on 8 vCPUs (Intel Xeon).", "PBEsol single points in our DFT code, with a search for lower electronic states (96 atoms): 142 s on 8 vCPUs (AMD EPYC).", "the phases, bands and saddle relaxed again in LDA, in our DFT code, with steps from PET-MAD (96 atoms): 1,769 s on 8 vCPUs (Intel Xeon).", "tighter LDA relaxations of the phases in our DFT code (96 atoms): 193 s on 8 vCPUs (AMD EPYC).", "LDA single points in our DFT code, with a search for lower electronic states (96 atoms): 143 s on 8 vCPUs (AMD EPYC).", "HSE06 single points in our DFT code, with a search for lower electronic states (96 atoms): 2,433 s on 16 vCPUs (AMD EPYC).", "r²SCAN+rVV10 single points in our DFT code, with a search for lower electronic states and Berry phases (96 atoms): 2,124 s on 8 vCPUs (AMD EPYC 9755).", "r²SCAN single points in our DFT code, with a search for lower electronic states and Berry phases (96 atoms): 2,714 s on 8 vCPUs (Intel Xeon).", "PBEsol single points in our DFT code, with a search for lower electronic states and Berry phases (96 atoms): 506 s on 8 vCPUs (Intel Xeon).", "LDA single points in our DFT code, with a search for lower electronic states and Berry phases (96 atoms): 630 s on 8 vCPUs (Intel Xeon).", "r²SCAN+rVV10 single points in our DFT code, with a search for lower electronic states, 2 runs (96 atoms): 287 to 334 s each on 8 vCPUs (AMD EPYC, Intel Xeon).", "HSE06 single points in our DFT code, with a search for lower electronic states, 2 runs (96 atoms): 31 to 56 s each on one H100."]}